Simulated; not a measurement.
{"formula": "OsAs2", "space_group": "Pnnm", "property": "Seebeck coefficient against doping and temperature", "of": {"carriers": "holes"}, "method": {"name": "Boltzmann equation at a constant relaxation time, on r²SCAN's bands with spin–orbit coupling", "program": "The DFT code and BoltzTraP2 26.3.1", "known_error": "In our tests on 18 doped crystals with gaps under 1 eV in r²SCAN, it missed 76 measured coefficients by 24 μV/K in the median, and nine in ten by under 100."}, "notes": ["BoltzTraP2 interpolated the bands from 536 k-points that symmetry leaves distinct, and misses further points near the edges by about 1 meV.", "Each mass is that of one parabolic band with as many holes and the same conductivity or Seebeck coefficient. Those are of the holes alone, and count the undoped crystal's own among them.", "The values without an axis are for grains of all orientations side by side.", "While one sign of carrier conducts, the coefficient depends on how the relaxation time changes with energy, and not on its length. The second set of values has scattering in proportion to the density of states, which in doped crystals missed measurements by more, nearly always falling short, and sometimes had the wrong sign.", "Doping only moves the Fermi level in the static crystal's bands, which is crude at 10²¹ per cm³. Phonon drag and polarons are left out, and whether the crystal can be so doped or so heated isn't calculated."], "caution": "Some of these results are doubtful; see the notes after them.", "values": {"net_doping_per_cm3": [1e+18, 1e+19, 1e+20, 1e+21], "seebeck_coefficient_microvolt_per_K": {"300 K": [636, 438, 244, 83], "600 K": [631, 522, 326, 143], "900 K": [-142, 291, 373, 189]}, "seebeck_coefficient_with_scattering_by_density_of_states_microvolt_per_K": {"300 K": [590, 392, 200, 54], "600 K": [549, 472, 277, 98], "900 K": [-226, 180, 316, 134]}, "seebeck_coefficient_by_axis_microvolt_per_K": {"a": {"300 K": [626, 428, 235, 76], "600 K": [631, 509, 313, 129], "900 K": [-62, 327, 355, 169]}, "b": {"300 K": [654, 456, 261, 92], "600 K": [661, 542, 346, 162], "900 K": [-101, 334, 397, 212]}, "c": {"300 K": [635, 437, 244, 83], "600 K": [606, 521, 325, 141], "900 K": [-241, 215, 370, 188]}}, "conductivity_over_relaxation_time_1e18_per_ohm_m_s": {"300 K": [0.023, 0.23, 2.3, 21], "600 K": [0.023, 0.21, 2.1, 19], "900 K": [0.23, 0.27, 1.9, 17]}, "conductivity_over_relaxation_time_by_axis_1e18_per_ohm_m_s": {"a": {"300 K": [0.031, 0.31, 3.0, 25], "600 K": [0.028, 0.26, 2.5, 22], "900 K": [0.23, 0.3, 2.1, 18]}, "b": {"300 K": [0.017, 0.17, 1.7, 18], "600 K": [0.019, 0.18, 1.8, 18], "900 K": [0.2, 0.25, 1.7, 17]}, "c": {"300 K": [0.022, 0.22, 2.2, 20], "600 K": [0.022, 0.2, 2.0, 18], "900 K": [0.26, 0.27, 1.7, 16]}}, "undoped_seebeck_coefficient_microvolt_per_K": {"600 K": -206, "900 K": -200}, "undoped_seebeck_coefficient_with_scattering_by_density_of_states_microvolt_per_K": {"600 K": -330, "900 K": -272}, "undoped_seebeck_coefficient_by_axis_microvolt_per_K": {"a": {"600 K": -132, "900 K": -122}, "b": {"600 K": -155, "900 K": -165}, "c": {"600 K": -314, "900 K": -294}}, "undoped_conductivity_over_relaxation_time_1e18_per_ohm_m_s": {"600 K": 0.01, "900 K": 0.23}, "undoped_conductivity_over_relaxation_time_by_axis_1e18_per_ohm_m_s": {"a": {"600 K": 0.012, "900 K": 0.23}, "b": {"600 K": 0.0079, "900 K": 0.2}, "c": {"600 K": 0.012, "900 K": 0.27}}, "undoped_carriers_of_each_sign_per_cm3": {"600 K": 1.9e+17, "900 K": 4.3e+18}, "fermi_level_below_the_valence_band_top_eV": {"300 K": [-0.13, -0.07, 0.0, 0.11], "600 K": [-0.31, -0.19, -0.07, 0.09], "900 K": [-0.4, -0.33, -0.16, 0.05]}, "conductivity_mass_in_electron_masses": {"300 K": [1.2, 1.2, 1.2, 1.3], "600 K": [1.3, 1.3, 1.4, 1.5], "900 K": [1.5, 1.5, 1.5, 1.6]}, "seebeck_mass_in_electron_masses": {"300 K": [3.0, 3.0, 3.0, 2.9], "600 K": [2.9, 2.9, 2.9, 2.8], "900 K": [2.9, 2.9, 2.9, 2.9]}, "highest_power_factor_over_relaxation_time_1e10_W_per_m_K2_s": {"300 K": 17, "600 K": 40, "900 K": 61}, "doping_at_that_power_factor_per_cm3": {"300 K": 4e+20, "600 K": 8e+20, "900 K": 1e+21}, "seebeck_coefficient_at_that_power_factor_microvolt_per_K": {"300 K": 142, "600 K": 157, "900 K": 189}, "gap_of_these_bands_eV": 0.77}, "structure": {"cell": {"a": 5.42, "b": 6.208, "c": 3.041}, "sites": [["Os", "2a", 0, 0, 0], ["As", "4g", 0.171, 0.3664, 0]], "relaxed_in": "r²SCAN", "starting_structure": "a measured one from the Crystallography Open Database"}, "ground_state": {"method": "r²SCAN", "program": "dft", "energy_above_hull_meV_per_atom": 0, "magnetic_order": "none"}, "notes_on_the_results": {"notes": ["The undoped crystal's own electrons and holes change the coefficient by 10 μV/K or more up to 10¹⁸ per cm³ at 600 K and up to 10¹⁹ at 900 K, and the second set's often at heavier doping and lower temperature too. Those values, of which some even have their sign reversed, hang on the gap, and on giving electrons and holes the same relaxation time. r²SCAN usually makes a gap too narrow. HSE06 gives these bands a gap of 1.20 eV.", "The bands have a gap of 0.77 eV, against a gap of 0.80 eV without spin–orbit coupling.", "Within 0.3 eV of their top, the valence bands have maxima at a point near k = (0, 0.38, 0.17) (2 valleys), at Γ (one valley, 0.04 eV lower), at a point near k = (0, 0.5, 0.17) (2 valleys, 0.20 eV lower), at a point near k = (0.5, 0.5, 0.15) (2 valleys, shared by 2 bands, 0.23 eV lower) and further off at other points. Here k is in the reciprocal axes of the conventional cell. Valleys with a barrier of under 15 meV between them count as one.", "The undoped values hang on the gap, and the coefficient above all on the assumption that electrons and holes have the same relaxation time. At 300 K the gap is too wide for the sums to give them.", "The highest power factor is sought among the dopings of 10¹⁷ to 10²¹ per cm³ that give the coefficient the carriers' own sign, and leave the Fermi level within 0.5 eV of the gap. At 900 K it is still rising at one of those limits.", "The remaining notes are on the crystal's structure and ground state.", "At its size, the gap in r²SCAN is typically 20 to 40% too narrow, by our tests, and can be under half the real one."]}, "run_times": {"this_property": ["r²SCAN+SOC single point with band energies, 3 runs (6 atoms, 168 k-points): from 9 s (bands at 75 k-points) to 22 s (bands at 264 k-points) on 16 vCPUs (AMD EPYC), summing to 46 s.", "BoltzTraP2, band interpolation and Boltzmann transport (6 atoms, 6 bands, 536 irreducible k-points): 6 s on 4 vCPUs (Intel Xeon).", "BoltzTraP2, band interpolation and search for valleys (6 atoms, 6 bands, 536 irreducible k-points): 4 s on 4 vCPUs (Intel Xeon).", "Together these used 13 vCPU-minutes."]}}